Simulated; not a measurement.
{"formula": "K3ReO4", "space_group": "I-42m", "property": "band gap", "method": {"name": "HSE06, without phonons or spin–orbit coupling, but for the values that name the coupling", "program": "dft", "known_error": "In our tests on 25 oxides of early transition metals to which it gave 2 to 4 eV, HSE06 missed the measured gap, mostly an edge of absorption, by 0.4 eV on average, and was usually too wide."}, "notes": ["The change that spin–orbit coupling makes to the gap is from HSE06 made self-consistent with it.", "Coordinates of k are in the reciprocal axes of the conventional cell."], "values": {"band_gap_eV": 3.44, "gap_type": "indirect", "valence_top_at": "zone-boundary point k = (0.5, 0.5, 0.5)", "conduction_bottom_at": "zone-boundary point k = (0.5, 0, 0.5)", "least_direct_gap_eV": 3.47, "least_direct_gap_at": "zone-boundary point k = (0.5, 0, 0.5)", "band_gap_with_spin_orbit_eV": 3.4, "least_direct_gap_with_spin_orbit_eV": 3.47}, "structure": {"cell": {"a": 6.23, "c": 7.609}, "sites": [["K", "2a", 0, 0, 0], ["K", "4d", 0, 0.5, 0.25], ["Re", "2b", 0, 0, 0.5], ["O", "8i", 0.2008, 0.2008, 0.445]], "relaxed_in": "r²SCAN", "starting_structure": "a calculated one, made by putting other elements into a structure from the Materials Project or the Crystallography Open Database and relaxing it with the learned potential PET-OMat"}, "ground_state": {"method": "r²SCAN", "program": "dft", "energy_above_hull_meV_per_atom": 8, "band_gap_eV": 2.44, "band_gap_with_spin_orbit_eV": 2.41, "magnetic_order": "none"}, "run_times": {"this_property": ["HSE06 single point with band energies, 2 runs (8 atoms): 10 s (3×3×3 k-mesh, bands at 3 k-points) and 12 s (75 k-points, bands at 5 k-points) on 16 vCPUs (AMD EPYC).", "HSE06+SOC single point with band energies (8 atoms, 3×3×3 k-mesh, bands at 3 k-points): 55 s on 16 vCPUs (AMD EPYC).", "Together these used 21 vCPU-minutes."]}}